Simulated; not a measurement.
{"property": "capture of carriers at a defect's level", "host": "wurtzite GaN", "formula": "GaN", "space_group": "P6_3mc", "defect": "a vacancy of Ga next to an interstitial H", "symbol": "v_Ga–H_i", "level": "(-1/-2)", "series": ["Capture at the levels of v_Ga–H_i in wurtzite GaN", "Capture at the (-1/-2) level of v_Ga in wurtzite GaN, alone and with a neighbouring defect", "Capture at the (-1/-2) level of H_i in wurtzite GaN, alone and with a neighbouring defect"], "method": "Every value is calculated by DFT, and not measured, in our plane-wave PAW DFT code. Each is under its method's name: the screened hybrid HSE06; DD-r²SCAN, which is r²SCAN with a share of 1/ε∞ = 0.184 of unscreened exact exchange; the middle-range hybrid HISS; or plain r²SCAN, whose gap is too narrow. The cell has 156 sites, on r²SCAN's lattice, with one mean-value k-point and smooth cutoffs centred on 480 eV (HSE06 and HISS) and 510 eV (DD-r²SCAN and r²SCAN). Each charge's start came from a search of many sites, shapes and spins in r²SCAN and HSE06, on an earlier build. HSE06 relaxed those starts. To find two states that a downhill path joins, one charge's structure is then given the other charge and relaxed. Each method relaxed both states at those spins, and followed each along the line through the minima, with closed shells kept unpolarised. Lower electronic states were searched for at both minima's structures, and not at the other points. The points take a looser SCF tolerance than the default, which moved a test's energy by under 0.2 meV. Where the carrier leaves its orbital on the defect, the difference of the two curves is extended as a straight line. Levels have Kumagai and Oba's correction (Phys. Rev. B 89, 195205), and count from that method's own band edges. The ions beyond the cell are added, as a second vibration that a point charge displaces, to the relaxation energies, Huang–Rhys factors, light, barriers and cross-sections. Cross-sections follow Alkauskas, Yan and Van de Walle (Phys. Rev. B 90, 075202), on each method's anharmonic curves. All take HSE06's electron–phonon coupling with the bands within 26 meV of the edge, uncorrected for the cell's charge, and a point charge's Sommerfeld factor at HSE06's harmonic mean mass. That analysis is by our own code. There is no spin–orbit coupling, dispersion term, vibrational entropy or narrowing of the gap by vibrations.", "lab_check": {"result": "This kind missed most of the marks that were set before it was compared with measurements. Only its levels passed. The figures are HSE06's, mostly for Si, Ge and GaN, and no gate oxide or silicon nitride was checked.", "levels": "Passed in HSE06 and DD-r²SCAN, and missed in the other two. 55 of 57 were found, and missed by 0.13 eV on average (10% of the gap), and by up to 0.67. DD-r²SCAN's missed by 0.13, HISS's by 0.18 and r²SCAN's by 0.28. Differences within a host missed by 0.14 eV, which is 90% of their mean size, though those over 0.2 eV had the right sign in 93% of pairs. The only three in oxides (Ga₂O₃ and ZnO) were all about 0.4 eV too shallow (34 to 71% of their depth). HSE06's gaps of GaN and AlN are 8% too narrow, and the other hybrids' 5 to 16% too wide. Oxides' gaps may be further off.", "relaxation_energies": "Missed. 20 were too large by 0.17 eV on average (53% of the measured mean), as an offset and not a factor, and the other hybrids' were larger still. In GaN about 0.07 eV of that comes from how the measured ones are defined. Changes within a host were good to 28%, and those over 0.1 eV had the right sign in 96% of pairs. Ten phonon energies were 37% too low, largely as they leave out the ions beyond the cell.", "light": "Missed. All 16 energies were too low, by 0.45 eV on average (17%; DD-r²SCAN's missed by 12% and HISS's by 11%) and by up to 1.3 in ZnO, though changes over 0.2 eV within a host all had the right sign. Ten widths in GaN were within 11% on average, but their order was unreliable.", "cross_sections": "Missed badly. 30 of 44 got a value. The 16 that release under three times their relaxation energy were off by a median factor of 10, and by up to 10⁵. The other 14 were off by a median factor of about 6,000, and by up to 10¹⁰ or more, nearly all too low, as were all 7 at attractive centres.", "barriers": "Missed. The cross-sections' own had a value for only 11, which missed by 0.02 eV on average, or as much as their size. Of the 16 classical barriers on the curves, 8 were under 0.1 eV, and the rest were 0.12 to 2.3 eV. So a high barrier or a small cross-section here doesn't show that the real capture is slow."}, "known_error": "A random sample, of 69 levels of 25 defects, was repeated in HSE06 in a cell about twice as large, at one k-point. In gaps over 2 eV the levels moved by 0.3% of the gap on average, the relaxation energies by 1.5% of their mean and the barriers by 5% of theirs. In narrower gaps those were 1.3%, 7% and 27%, the last mostly in a few cases. Cross-sections typically moved under twofold, but at worst by over 10⁵ (in Ge). By the later, fuller set of those repeats, about one in nine distances between the minima, and one in seven Huang–Rhys factors, moved by 10% or more. Searching 26 crossings in all coordinates changed their barriers by about 20% of their mean, and lowered 5 by over 0.1 eV. In a small cell, VASP's HSE06 repeated 172 sums of the two relaxation energies to 0.3% of their mean in the wider gaps, and to 0.5% in the narrower. In one more it ended in another electronic state, and was 55% higher. A barrier that rests on an extended curve is rough. Searching 61 defects again, with three times the random moves, found a lower state at 7 of their 183 stable charges (4%).", "definitions": "Q is the mass-weighted distance along the straight line from the higher charge's minimum (x = 0) to the lower's (x = 1). A charge's relaxation energy is its energy at the other's structure above its own minimum. Its phonon energy is from the cell's curvature along Q about that minimum, and its Huang–Rhys factor counts the phonons in its relaxation. A barrier on the curves is the least classical energy at which the two states meet, with the carrier at its band's edge. Tunnelling or a crossing off the line can make a real activation energy far lower, and a repulsive centre's field adds to it. Marcus's is (released − λ)²/4λ, for the mean relaxation energy λ, where the two are within twofold. A capture is inverted if it releases more than the final charge's relaxation energy. Light's energies are vertical ones, between the level and that band's edge. They're given where they lie in the gap and both charges keep the carrier on the defect, and don't show that it glows. A width is at half height, for a Gaussian. It takes one vibration along the line for all those in the cell, and so is narrower than they would give wherever soft and stiff ones both take part. A cross-section is for direct capture by many phonons alone, into one final structure, and is the coefficient over √(3kT/m), with the density-of-states mass. It leaves out capture through excited or hydrogen-like states, other vibrations, Auger capture and light, so a real one can be far larger. The carrier is taken to be in its band, though many oxides trap holes by themselves. A host's atom between the sites, with an empty site beside it, has sometimes just swung aside by about 1 Å, with its bonds whole. A small v is a vacancy.", "band_gap_eV": {"HSE06": 3.21, "DD-r²SCAN": 3.69, "HISS": 4.06, "r²SCAN": 2.36}, "level_above_valence_band_eV": {"HSE06": 1.74, "DD-r²SCAN": 2.03, "HISS": 2.18, "r²SCAN": 1.27}, "distance_between_the_minima_u½Å": {"HSE06": 1.76, "DD-r²SCAN": 1.76, "HISS": 1.8, "r²SCAN": 1.46}, "longest_move_of_an_atom_Å": {"HSE06": 0.12, "DD-r²SCAN": 0.12, "HISS": 0.11, "r²SCAN": 0.1}, "part_of_each_relaxation_energy_from_ions_beyond_the_cell_eV": 0.14, "states": [{"charge": -1, "net_spin_μB": 1, "structure_in_HSE06": "A 4-fold site of Ga is empty, 0.99 Å from the H.", "relaxation_energy_eV": {"HSE06": 0.55, "DD-r²SCAN": 0.6, "HISS": 0.71, "r²SCAN": 0.34}, "phonon_energy_meV": {"HSE06": 35, "DD-r²SCAN": 36, "HISS": 38, "r²SCAN": 31}, "Huang_Rhys_factor": {"HSE06": 13.0, "DD-r²SCAN": 14.0, "HISS": 17.0, "r²SCAN": 7.8}}, {"charge": -2, "net_spin_μB": 0, "structure_in_HSE06": "A 4-fold site of Ga is empty, 0.98 Å from the H.", "relaxation_energy_eV": {"HSE06": 0.66, "DD-r²SCAN": 0.69, "HISS": 0.75, "r²SCAN": 0.5}, "phonon_energy_meV": {"HSE06": 38, "DD-r²SCAN": 39, "HISS": 41, "r²SCAN": 38}, "Huang_Rhys_factor": {"HSE06": 15.0, "DD-r²SCAN": 16.0, "HISS": 17.0, "r²SCAN": 11.0}}], "electron_capture": {"reaction": "v_Ga–H_i(-1) + e⁻ → v_Ga–H_i(-2)", "centre": "repulsive", "energy_released_eV": {"HSE06": 1.48, "DD-r²SCAN": 1.66, "HISS": 1.88, "r²SCAN": 1.1}, "Marcus's_barrier_eV": {"HSE06": 0.31, "DD-r²SCAN": 0.4, "HISS": 0.45, "r²SCAN": 0.28}, "emitted_light_eV": {"HSE06": 0.81, "DD-r²SCAN": 0.97, "HISS": 1.13, "r²SCAN": 0.6}, "its_width_at_0_K_eV": {"HSE06": 0.43, "DD-r²SCAN": 0.43, "HISS": 0.45, "r²SCAN": 0.4}, "absorbed_light_that_frees_the_carrier_eV": {"HSE06": 2.02, "DD-r²SCAN": 2.26, "HISS": 2.59, "r²SCAN": 1.44}, "doubts_on_the_cross_section": "The coupling along the line is very weak, as it is where symmetry forbids it, so other vibrations, or a band just past the edge, may carry the capture. The coupling is that of one of several orbitals of nearly the same energy, so the carrier's own may differ. With the coupling at v_Ga–H_i(-1) instead, HSE06 gives 5.8e-23 cm².", "direct_multiphonon_cross_section_at_300_K_cm²": {"HSE06": 3.4e-21, "DD-r²SCAN": 5.1e-22, "HISS": 8.5e-23, "r²SCAN": 2.3e-20}, "its_range_among_the_hybrids_in_decades": 1.6, "in_HSE06": {"coupling_eV_per_u½Å": 0.0022, "coupling_taken_at": "v_Ga–H_i(-2)", "Sommerfeld_factor_at_300_K": 0.034, "coefficient_at_300_K_cm³_per_s": 8.8e-14, "cross_section_cm²": {"150 K": 4.1e-22, "450 K": 1.4e-20}, "its_activation_energy_near_300_K_eV": 0.09}}, "hole_capture": {"reaction": "v_Ga–H_i(-2) + h⁺ → v_Ga–H_i(-1)", "centre": "attractive", "energy_released_eV": {"HSE06": 1.74, "DD-r²SCAN": 2.03, "HISS": 2.18, "r²SCAN": 1.27}, "barrier_rests_on_an_extended_curve_in": "HSE06, DD-r²SCAN, HISS and r²SCAN", "Marcus's_barrier_eV": {"HSE06": 0.53, "DD-r²SCAN": 0.75, "HISS": 0.72, "r²SCAN": 0.43}, "emitted_light_eV": {"HSE06": 1.19, "DD-r²SCAN": 1.43, "HISS": 1.47, "r²SCAN": 0.93}, "its_width_at_0_K_eV": {"HSE06": 0.34, "DD-r²SCAN": 0.37, "HISS": 0.43, "r²SCAN": 0.3}, "absorbed_light_that_frees_the_carrier_eV": {"HSE06": 2.4, "DD-r²SCAN": 2.72, "HISS": 2.93, "r²SCAN": 1.77}, "doubts_on_the_cross_section": "In HSE06 the capture releases over three times its relaxation energy, where one vibration gives far too little, and other routes usually take over. An attractive centre often captures much faster through its hydrogen-like states.", "direct_multiphonon_cross_section_at_300_K_cm²": {"HSE06": 1.8e-19, "DD-r²SCAN": 7.8e-21, "HISS": 6.8e-20, "r²SCAN": 3.1e-18}, "its_range_among_the_hybrids_in_decades": 1.4, "in_HSE06": {"coupling_eV_per_u½Å": 0.047, "coupling_taken_at": "v_Ga–H_i(-1)", "Sommerfeld_factor_at_300_K": 23.0, "coefficient_at_300_K_cm³_per_s": 1.8e-12, "cross_section_cm²": {"150 K": 1e-19, "450 K": 6e-19}, "its_activation_energy_near_300_K_eV": 0.05}}, "agreement_between_methods": {"the_level_lies": {"in the gap's upper half": "HSE06, DD-r²SCAN, HISS and r²SCAN"}, "the_lower_barrier_on_the_curves_is": {"the electron's": "HSE06, DD-r²SCAN, HISS and r²SCAN"}, "the_electron's_capture_is": {"inverted": "HSE06, DD-r²SCAN, HISS and r²SCAN"}, "the_hole's_capture_is": {"inverted": "HSE06, DD-r²SCAN, HISS and r²SCAN"}, "range_of_λ_among_the_hybrids_as_percent_of_its_mean": 19}, "atoms_in_HSE06": {"orbital_that_takes_the_carrier": "By Löwdin's projections at x = 0.5 and one k-point, which can make like atoms differ, it has 67% on N4 (mostly p), and 4% on the half of the atoms that is furthest from the defect.", "bonds_and_near_distances_that_change_most_Å_from_-1_to_-2": ["N4–N1 3.463 → 3.346", "Ga5–N4 1.936 → 1.857", "Ga6–N4 1.926 → 1.850", "N3–N2 3.364 → 3.434", "N4–Ga4 1.925 → 1.856", "N4–N2 3.483 → 3.438", "Ga5–N5 1.922 → 1.964", "Ga4–N7 1.960 → 1.997", "Ga6–N6 1.931 → 1.965"], "shortest_distances_between_a_vacancy's_neighbours_Å": ["N–N 3.31 → 3.35 (3.18 in the perfect crystal)", "N–N 3.32 → 3.34 (3.18 in the perfect crystal)", "N–N 3.36 → 3.43 (3.18 in the perfect crystal)", "N–N 3.46 → 3.35 (3.18 in the perfect crystal)", "N–N 3.47 → 3.43 (3.18 in the perfect crystal)", "N–N 3.48 → 3.44 (3.18 in the perfect crystal)"], "columns": "atom | place at x = 0, in Å from the defect's middle | move to x = 1, in Å | moments at x = 0 and 1, in μB | Bader charges likewise", "nearest_atoms": ["H1 | 0.42 -0.21 -0.15 | -0.05 -0.04 -0.03 | 0.00 0.00 | 0.43 0.45", "N1 | 1.23 -0.74 -0.51 | -0.01 0.00 0.00 | 0.00 0.00 | -1.54 -1.55", "N2 | -0.42 2.14 -0.53 | 0.02 0.05 -0.01 | 0.03 0.00 | -1.66 -1.67", "N3 | -0.42 0.18 2.20 | 0.02 0.01 0.06 | 0.02 0.00 | -1.66 -1.67", "N4 | -2.23 -0.83 -0.58 | 0.11 0.04 0.04 | 0.74 0.00 | -1.23 -1.67", "Ga1 | 2.77 0.23 0.16 | -0.02 0.00 0.00 | 0.00 0.00 | 1.69 1.69", "Ga2 | 1.16 -0.70 -2.46 | -0.02 0.00 0.00 | 0.00 0.00 | 1.70 1.69", "Ga3 | 1.17 -2.56 0.17 | -0.02 0.00 -0.01 | 0.00 0.00 | 1.70 1.69", "N5 | -0.42 0.22 -3.09 | -0.01 0.00 0.00 | 0.01 0.00 | -1.68 -1.68", "Ga4 | -3.63 0.25 0.18 | 0.08 -0.06 -0.04 | 0.02 0.00 | 1.70 1.69", "Ga5 | -2.01 -0.69 -2.50 | -0.01 -0.01 0.10 | 0.03 0.00 | 1.69 1.68", "Ga6 | -2.01 -2.59 0.18 | -0.02 0.08 -0.04 | 0.03 0.00 | 1.69 1.68", "N6 | -2.02 -2.56 2.11 | 0.00 0.00 -0.01 | 0.00 0.00 | -1.69 -1.69", "N7 | -5.21 -0.70 -0.49 | -0.02 0.00 0.00 | 0.03 0.00 | -1.68 -1.69"]}, "curves_in_HSE06": {"columns": "x | Q in u½Å | the cell's energy in eV above its own minimum, of v_Ga–H_i(-1) | of v_Ga–H_i(-2). Brackets mark a point that the curve leaves out, as one charge's electrons are changing their state there or before it, and a dash one that wasn't obtained.", "points": ["-2.41 | -4.24 | 2.588 | 5.325", "-1.75 | -3.09 | 1.392 | 3.606", "-1.14 | -2.01 | 0.598 | 2.256", "-0.56 | -0.98 | 0.144 | 1.228", "0.00 | 0.00 | 0.000 | 0.517", "0.25 | 0.44 | 0.028 | 0.294", "0.50 | 0.88 | 0.109 | 0.132", "0.75 | 1.32 | 0.239 | 0.033", "1.00 | 1.76 | 0.403 | 0.000", "1.51 | 2.66 | (0.595) | 0.144", "2.05 | 3.60 | – | 0.604", "2.59 | 4.55 | – | 1.403", "3.15 | 5.54 | – | 2.601"]}, "host_crystal": {"primitive_cell_Å": ["3.1839 0.0000 0.0000", "-1.5920 2.7574 0.0000", "0.0000 0.0000 5.1846"], "supercell_matrix": [[3, -1, 1], [-2, -3, 2], [1, -2, -2]], "nearest_image_Å": 12.6, "means_over_directions_in_r²SCAN": {"optical_permittivity": 5.43, "static_permittivity": 9.95, "mean_longitudinal_optical_phonon_meV": 91}, "masses_of_one_band_and_valley_in_HSE06": {"electron": {"density_of_states": 0.2, "harmonic_mean": 0.2}, "hole": {"density_of_states": 1.4, "harmonic_mean": 0.51}}}, "run_times": ["HSE06 relaxation and search for lower electronic states in our DFT code, 3 runs (156 atoms): 19 to 20 s each on one H200.", "HSE06 in our DFT code: both charges' relaxations, the points of both curves, and the searches for lower electronic states (156 atoms): 147 s on one H200.", "HSE06 relaxation of the perfect supercell, and band edges in the primitive cell, in our DFT code (156 atoms): 19 s on one H200.", "HSE06 electron–phonon couplings with the band edges in our DFT code (156 atoms): 107 s on one H200.", "DD-r²SCAN in our DFT code: both charges' relaxations, the points of both curves, and the searches for lower electronic states (156 atoms): 175 s on one H200.", "DD-r²SCAN relaxation of the perfect supercell, and band edges in the primitive cell, in our DFT code (156 atoms): 17 s on one H200.", "HISS in our DFT code: both charges' relaxations, the points of both curves, and the searches for lower electronic states (156 atoms): 195 s on one H200.", "HISS relaxation of the perfect supercell, and band edges in the primitive cell, in our DFT code (156 atoms): 28 s on one H200.", "r²SCAN in our DFT code: both charges' relaxations, the points of both curves, and the searches for lower electronic states (156 atoms): 1,019 s on 32 vCPUs (Intel Xeon).", "r²SCAN relaxation of the perfect supercell, and band edges in the primitive cell, in our DFT code (156 atoms): 12 s on one H200."]}